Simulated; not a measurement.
{"formula": "NiCo2SiO4", "space_group": "Cm", "property": "magnetic ground state among collinear orders", "method": {"name": "r²SCAN+U (U = 2.4 eV on Ni and 2.3 eV on Co)", "program": "dft", "known_error": "On oxides and halides with a U in our tests, it told rightly whether a magnet has a net moment or is an antiferromagnet in 158 of 184, missed measured ordered moments by 0.3 μB on average, and gave an order to 10 of 11 that really have none. Its competing phases and elements may have used one too. Put on one zero, their energies agreed within 0.13 meV per atom in nine of ten, but about one magnetic run in fifty ended in another state."}, "notes": ["The moments are spins alone, and a site's is that within a sphere whose radius is about 0.4 of its atom's shortest bond.", "A label such as O3 counts that element's sites, in the structure's order.", "In our tests on oxides, the gap in r²SCAN with a U missed measured ones by 0.5 eV on average, and was about as often too wide as too narrow.", "With a U, an order of the d orbitals can distort a crystal far more than it really does."], "caution": "Some of these results are doubtful; see the notes after them.", "values": {"magnetic_order": "ferromagnetic", "kind_of_order_is_decided_in_this_method": false, "net_moment_μB_per_formula_unit": 6.0, "magnetisation_T": 0.77, "site_moments_μB": {"Ni": 0.89, "Co": 2.37, "O3": 0.04, "O2": 0.07, "O1": 0.04}, "list_of_orders_from_another_structure_or_filling": [{"order": "spins opposed in none of the Co–Ni pairs at 2.80 Å and all at 3.56 Å", "energy_meV_per_magnetic_atom": -1.2}, {"order": "parallel spins", "energy_meV_per_magnetic_atom": 0}, {"order": "spins opposed in half of the Co–Ni pairs at 2.80 Å, half at 3.56 Å and all of the Co–Co pairs at 4.32 Å (0.7 μB on Ni)", "energy_meV_per_magnetic_atom": 40}]}, "structure": {"cell": {"a": 6.549, "b": 6.372, "c": 5.204, "beta": 123.7}, "sites": [["Ni", "2a", 0, 0, 0], ["Co", "4b", 0.0847, 0.2164, 0.6304], ["Si", "2a", 0.5774, 0, 0.1342], ["O", "2a", 0.5216, 0, 0.4004], ["O", "2a", 0.8774, 0, 0.2982], ["O", "4b", 0.4594, 0.2029, 0.9044]], "relaxed_in": "r²SCAN+U (U = 2.4 eV on Ni and 2.3 eV on Co)", "starting_structure": "a calculated one from the Alexandria database"}, "ground_state": {"method": "r²SCAN+U", "program": "dft", "energy_above_hull_meV_per_atom": 286}, "notes_on_the_results": {"notes": ["By their coarse meshes of k-points, the list's energies can be several meV off.", "The runs in the list of orders had another structure, spin state or filling of the orbitals than the ground state, so their energies don't measure the coupling of its spins.", "The crystal's relaxation began in space group Fmm2 with 8 atoms in the primitive cell, and didn't keep that symmetry.", "The lowest calculated mixture of competing phases rests on the fitted energy of Ni, with which that metal's compounds are usually off by 0.1 eV for each of its atoms, and seldom by over 0.3. Alloys and other metal-rich compounds of Ni are left out in r²SCAN+U, and one of them might lower the mixture.", "The magnetic order is undecided, since an order that lay near or below parallel spins in rougher runs has no final run on this structure. The values are for the lowest that has one.", "This is the lowest state found from 18 collinear starts. The list's distances and energies, per Ni or Co atom, are from rougher runs with fewer k-points, on one structure from earlier in the search, far from the final one. With the two compared states relaxed and with the full k-points, the best other state lies 3.7 meV per Ni or Co atom higher. The gap depends on the magnetic order: on the k-points of the final runs in r²SCAN+U, an order with opposed spins at +3.7 meV per Ni or Co atom has a gap about 0.7 eV wider than the given order's. The list leaves out further states, from +41 up.", "Parallel spins gain 54 meV per Ni or Co atom by a distortion that changes the crystal's symmetry, to which an opposed order led.", "Another order, which lay 1.2 meV per Ni or Co atom below parallel spins in the rougher runs, has no final run on this state's structure. So their lead may be smaller.", "The electrons with a U may settle in several states, and this is the lowest that a search found in this cell. The orbitals with a U have less symmetry than the starting structure, and the atoms were free to follow."]}}